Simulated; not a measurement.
{"formula": "NiSb3", "space_group": "Im-3", "property": "electric field gradients and quadrupole couplings", "method": {"name": "r²SCAN", "program": "our DFT code", "known_error": "In our tests on 74 crystals, 83 quadrupole couplings of various elements lay typically 10% from the measured ones, and within 25% four times in five, though small ones can be far off."}, "notes": ["The gradients are for atoms at rest. Vzz is the tensor's principal value of largest size. A coupling is the size of eQVzz/h, for the isotope's tabulated quadrupole moment Q (Stone, IAEA, INDC(NDS)-0833, 2021).", "Spin–orbit coupling is left out, which can move the gradients at and beside Sb. In our tests it moved some heavy elements' by next to nothing, and Bi's in Bi₂Se₃ by over half.", "The gradient at Ni is less sure than the known error says. In our repeats of gradients over 0.3 × 10²¹ V/m² that passed our other checks, our DFT code's and VASP's sizes differed by over a quarter at 17 of 48 sites of Ni and 12 of 44 of Ir, against 4% of all others."], "caution": "Some of these results are doubtful; see the notes after them.", "values": {"sites": {"Ni": {"Vzz_1e21_V_per_m2": -1.55, "asymmetry": 0.0, "isotope": "61Ni", "quadrupole_coupling_size_MHz": 6.07, "highest_NQR_line_MHz": 3.03}, "Sb": {"Vzz_1e21_V_per_m2": -10.0, "asymmetry": 0.85, "Vzz_axis": "along ⟨100⟩", "isotope": "121Sb", "quadrupole_coupling_size_MHz": 132, "highest_NQR_line_MHz": 35.7}}}, "structure": {"cell": {"a": 9.187}, "sites": [["Ni", "8c", 0.25, 0.25, 0.25], ["Sb", "24g", 0, 0.1585, 0.3373]], "relaxed_in": "r²SCAN", "starting_structure": "a calculated one from the Materials Project"}, "ground_state": {"method": "r²SCAN", "program": "our DFT code", "energy_above_hull_meV_per_atom": 15, "magnetic_order": "none"}, "notes_on_the_results": {"notes": ["By Löwdin's projections, Sb's p orbital along the axis of Vzz holds 1.18 electrons, and the two across it 1.06 each on average. These counts move charge from anions to cations, so they compare only between sites with like neighbours, and to about 0.03 electron. In our tests an imbalance of under 0.2 electron followed the gradient poorly.", "At Ni, a coarser mesh of k-points may change the gradient by up to a quarter, or by 0.04 × 10²¹ V/m² where it is small.", "Where the asymmetry is near 1, Vzz's sign and axis say little."]}, "run_times": {"this_property": ["Our DFT code, r²SCAN single point with electric field gradients (16 atoms, 8×8×8 k-mesh): 10 s on 16 vCPUs (AMD EPYC).", "Our DFT code, r²SCAN single point with electric field gradients (16 atoms, 256 k-points): 21 s on 4 vCPUs (AMD EPYC).", "Our DFT code, r²SCAN single point (16 atoms, 256 k-points): 44 s on 4 vCPUs (Intel Xeon).", "Together these used 7.0 vCPU-minutes."]}}